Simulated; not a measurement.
{"formula": "CrMo2Se2S4", "space_group": "R3m", "property": "altermagnetism and spin splitting", "method": {"name": "r²SCAN+rVV10", "program": "dft", "known_error": "Its classing of a given order agreed with a second analysis for all 137 antiferromagnets in our tests, so it is as sure as the calculated order and structure."}, "notes": ["These values belong to the calculated collinear order, which may well not be the real one, and another order would have others.", "The remaining notes are on the crystal's structure and ground state.", "r²SCAN+rVV10 can choose the wrong magnetic order, or give one to a crystal that really has none."], "caution": "The crystal's structure or ground state is in some doubt; see the notes after the results.", "structure": {"cell": {"a": 3.203, "c": 56.737}, "sites": [["Cr", "3a", 0, 0, 0], ["Mo", "3a", 0, 0, 0.2213], ["Mo", "3a", 0, 0, 0.4454], ["Se", "3a", 0, 0, 0.3052], ["Se", "3a", 0, 0, 0.3615], ["S", "3a", 0, 0, 0.0849], ["S", "3a", 0, 0, 0.1394], ["S", "3a", 0, 0, 0.5274], ["S", "3a", 0, 0, 0.5819]], "relaxed_in": "r²SCAN+rVV10", "starting_structure": "a calculated one from the Alexandria database"}, "values": {"is_altermagnet": false, "largest_spin_moment_within_a_sphere_μB": 2.05}, "ground_state": {"method": "r²SCAN+rVV10", "program": "dft", "energy_above_hull_meV_per_atom": 62, "magnetic_order": "antiferromagnetic"}, "notes_on_the_results": {"notes": ["In the calculated order, spins are opposed in 2/3 of the Cr–Cr pairs at 3.20 Å. The real crystal's pattern can be another.", "It isn't an altermagnet, since a translation takes one spin's atoms to the other's, which makes the two spins' bands the same at every k-point. None of the orders that were searched is one.", "The remaining notes are on the crystal's structure and ground state.", "The crystal's relaxation began in space group P3m1 with 9 atoms in the primitive cell, and didn't keep that symmetry.", "Calculated moments can open a gap as narrow as this crystal's in one that is really a metal, as r²SCAN's do in TaSe₂, though a real gap may also be wider."]}}